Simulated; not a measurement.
{"formula": "La2Co3RuP4", "space_group": "P-4m2", "property": "orbital make-up of the electronic states", "method": {"name": "r²SCAN, with Löwdin's projections of the states", "program": "our DFT code", "known_error": "In our tests on 61 crystals, our DFT code and VASP agreed within 0.05 eV on a centre and 1 point on a share nine times in ten, but another choice of orbitals often changes a share by 10 to 60% of itself, and typically moves a centre by 0.1 eV, or by 0.3 for an early metal's d and 0.7 for a metal's p."}, "notes": ["Our DFT code projects the states on free atoms' orbitals, made orthogonal by Löwdin's method, and our own script averages over energy, so counts and shares are approximate.", "A shell's centre is the mean energy of the middle 80% of its filled states, over all its element's atoms, and its marks are the means around their 10% and 90% points. Its count includes its share of the bonds, so a formally empty shell has one too.", "Energies are from the Fermi level, and states are counted down to −12 eV, or −17 for La 5d and P 3p. A shell may have gaps between its marks, so its centre is a mean and needn't be a level. Weight in a distant band can pull a mark far out, and the centre too.", "Densities of states are of both spins, and are converged to about 5%, except beside narrow peaks and in dips. Those at the Fermi level are averaged over about 0.1 eV, so beside a steep edge they take in its tail.", "The rest of the states lies in shells that aren't named, such as most elements' outer s, or in no orbital, as between the atoms. Most metals' empty p shells aren't projected on, so their neighbours' counts and shares take in part of that weight.", "The d shell of La is wide enough to take in part of the neighbours' states, so its weight in the filled states and at the Fermi level can be too high.", "The f shell of La is empty in the free atom, so its count is mixed in from other states, and its weight in the filled states and at the Fermi level depends much on the projection.", "The remaining notes are on the crystal's structure and ground state.", "r²SCAN puts the magnetic metals Cr, Fe and Co too low in energy beside many of their compounds, so one that has been made can seem unstable, most of all where that element is among its competing phases."], "values": {"filled_shells": {"La 5d": {"electrons_per_atom": 2.4, "centre_eV": null, "lower_mark_eV": null, "upper_mark_eV": -0.5}, "La 4f": {"electrons_per_atom": 0.2, "centre_eV": -2.15, "lower_mark_eV": -6.2, "upper_mark_eV": -0.4}, "Co 3d": {"electrons_per_atom": 8.0, "centre_eV": -1.81, "lower_mark_eV": -4.2, "upper_mark_eV": -0.8}, "Ru 4d": {"electrons_per_atom": 7.4, "centre_eV": -2.92, "lower_mark_eV": -5.7, "upper_mark_eV": -0.9}, "P 3p": {"electrons_per_atom": 3.6, "centre_eV": -4.41, "lower_mark_eV": -7.1, "upper_mark_eV": -1.6}}, "states_at_the_fermi_level_per_eV_per_atom": 0.44, "mean_states_per_eV_per_atom_in_ranges_from_the_fermi_level": {"−1.5 to 0 eV": 1.03, "−0.3 to 0 eV": 0.41, "0 to 0.3 eV": 0.42, "0 to 1.5 eV": 0.46}, "shares_at_the_fermi_level_percent": {"Co 3d": 35, "La 5d": 22, "P 3p": 18, "Ru 4d": 13, "La 4f": 4, "the rest": 8}, "states_at_the_fermi_level_per_eV_per_atom_of_its_element": {"La 5d": 0.48, "La 4f": 0.081, "Co 3d": 0.52, "Ru 4d": 0.58, "P 3p": 0.2}}, "structure": {"cell": {"a": 4.047, "c": 9.371}, "sites": [["La", "2g", 0, 0.5, 0.2626], ["Co", "1a", 0, 0, 0], ["Co", "2g", 0, 0.5, 0.6071], ["Ru", "1b", 0.5, 0.5, 0], ["P", "1c", 0.5, 0.5, 0.5], ["P", "1d", 0, 0, 0.5], ["P", "2g", 0, 0.5, 0.8671]], "relaxed_in": "r²SCAN", "starting_structure": "a calculated one from the Alexandria database"}, "ground_state": {"method": "r²SCAN", "program": "our DFT code", "energy_above_hull_meV_per_atom": 71, "magnetic_order": "none"}, "notes_on_the_results": {"notes": ["Part of La 5d lies far down, among the s bands, which pull its lower mark down to −10.2 eV, and can pull its centre too, which comes out at −3.41 eV, so neither is given as a value.", "Within 1.5 eV of the Fermi level the density of states, per eV and atom and averaged over about 0.1 eV, is highest (2.59) at the lower end of that range. Within 1.5 eV of the Fermi level it is lowest (0.35) at the upper end of that range."]}, "run_times": {"this_property": ["Our DFT code, r²SCAN single point with density of states (10 atoms, 324 k-points, 1,792-point k-mesh for the density of states): 32 s on 16 vCPUs (AMD EPYC)."]}}